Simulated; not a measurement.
{"material": "amorphous N₅₄Si₄₆ at 2.994 g/cm³", "nominal_atomic_percent": {"N": 54.0, "Si": 46.0}, "how_its_cells_were_made": "Learned potentials (NEPs) cooled 6 melts of about 100 atoms (starting temperature 4400 to 5200 K) at 35 to 490 K/ps, at the stated density. Of several coolings of each, the amorphous one of lowest energy was annealed by the learned potential PET-MAD. The amorphous ones were 5 from NEP89 and 1 from the NEP fitted to PBEsol. VASP, in r²SCAN+rVV10 without spin, then relaxed each glass's atoms at 0 K. Springs hindered gas molecules from forming while it was hot. The density is an input. So fast a quench leaves far more dangling bonds than a real film has, and the composition may really crystallise or unmix.", "cell": "Number 4 of 6. One cell's values scatter about the glass's.", "atoms_in_the_cell": {"N": 54, "Si": 46}, "structure": {"method": "A learned potential's quench, last relaxed in r²SCAN+rVV10 by our DFT code.", "cubic_cell_side_angstrom": 10.434, "positions_angstrom": {"N": [[2.15, 8.59, 2.75], [7.91, 4.4, 10.1], [2.5, 0.8, 2.05], [6.99, 1.03, 3.2], [4.42, 4.96, 3.49], [3.08, 3.56, 1.59], [0.15, 4.97, 0.69], [3.9, 2.15, 10.28], [1.18, 2.24, 10.34], [2.03, 6.03, 2.45], [9.96, 0.83, 8.95], [5.72, 9.88, 4.9], [6.97, 6.41, 1.48], [10.18, 4.93, 3.64], [6.37, 4.65, 5.03], [6.52, 5.22, 7.76], [4.5, 9.97, 9.61], [6.49, 0.48, 0.44], [6.65, 8.92, 2.36], [8.63, 3.62, 6.74], [0.21, 7.51, 4.69], [3.18, 0.55, 4.52], [9.19, 8.79, 7.4], [6.73, 1.83, 5.99], [8.46, 6.29, 5.9], [8.8, 2.68, 4.07], [2.01, 6.77, 7.82], [0.51, 5.28, 6.24], [1.26, 0.39, 6.21], [4.84, 0.39, 7.23], [9.07, 1.84, 1.36], [5.47, 4.53, 10.4], [9.21, 0.89, 6.11], [0.5, 10.05, 0.78], [8.2, 8.64, 4.7], [8.39, 8.54, 10.19], [3.51, 8.89, 6.73], [2.75, 4.88, 9.78], [7.37, 0.07, 8.27], [0.45, 4.2, 8.47], [6.36, 8.01, 6.87], [9.72, 6.47, 8.75], [6.81, 3.59, 2.31], [4.78, 2.28, 4.06], [5.65, 7.28, 3.93], [4.36, 6.23, 6.27], [4.42, 7.63, 1.22], [2.12, 7.66, 0.0], [2.0, 10.12, 8.89], [0.01, 10.04, 3.6], [4.52, 7.13, 8.93], [2.06, 3.44, 4.05], [9.65, 7.4, 2.26], [6.03, 2.39, 8.77]], "Si": [[0.09, 0.83, 4.92], [2.42, 9.83, 5.5], [0.05, 3.64, 6.66], [5.24, 9.33, 6.44], [6.83, 4.74, 1.01], [1.84, 7.94, 4.4], [0.56, 5.8, 7.83], [9.61, 8.16, 8.96], [2.82, 4.54, 2.96], [5.49, 6.6, 7.57], [8.07, 2.29, 2.59], [7.53, 4.89, 6.34], [0.15, 3.19, 4.31], [5.23, 1.2, 9.93], [6.3, 1.27, 7.54], [6.05, 1.11, 4.62], [1.23, 10.03, 2.33], [2.89, 6.56, 9.29], [1.23, 1.21, 8.78], [5.8, 7.4, 2.2], [3.94, 0.63, 2.98], [10.04, 1.1, 0.3], [1.13, 4.08, 9.99], [9.01, 0.1, 7.65], [7.05, 9.56, 9.79], [3.55, 10.06, 8.19], [2.72, 7.44, 1.61], [5.72, 3.8, 3.64], [6.54, 4.05, 9.08], [8.12, 7.93, 6.31], [2.59, 2.05, 0.95], [1.1, 9.01, 9.91], [2.91, 7.13, 6.38], [8.46, 7.23, 0.97], [3.94, 3.92, 0.13], [5.04, 8.36, 10.09], [5.15, 5.88, 4.77], [3.1, 2.31, 4.86], [1.82, 2.02, 6.81], [10.0, 5.96, 5.03], [6.64, 8.7, 4.07], [9.63, 8.47, 3.7], [8.35, 2.3, 5.67], [0.24, 5.82, 2.25], [6.17, 0.09, 2.05], [9.24, 5.52, 10.13]]}}, "density": {"method": "It's an input.", "g_per_cm3": 2.99}, "pressure": {"method": "The static pressure at that density, in r²SCAN+rVV10 by our DFT code.", "known_error": "It was within 1.5 GPa of VASP's in 19 films. It depends on the quench, and isn't a prediction of a deposited film's stress.", "gpa": -0.6}, "thermal_conductivity": {"method": "Calculated by the harmonic theory of Allen and Feldman, in r²SCAN+rVV10 without spin, by our plane-wave PAW DFT code. That relaxed the cell's atoms again at its volume, to 0.003 eV/Å, and found its force constants by perturbation theory, at 500 eV and the k-point (¼, ¼, ¼). They were interpolated to 4×4×4 wavevectors, with the long-ranged forces of the Born charges. A mode's diffusivity sums its couplings to the others by the heat flux, and we gave that sum's delta function a Gaussian's standard deviation of 1.8 meV, which is four spacings of the lower half of the modes. The modes have Bose–Einstein statistics, and the structure is frozen at every temperature. Anharmonicity, the long free paths of sound waves, any electrons' heat and a film's interfaces are left out.", "known_error": "It failed its check, and can read far too low. For 17 films of silicon nitride, silicon and carbon at room temperature, it gave a median 0.7 of the measured value, and 0.4 to 1.0 for eight in ten. It told them apart no better than one constant does. Hydrogenated silicon came out at a third of the measured value, and a bulk diamond-like carbon at under a tenth. Three carbon films read 0.8 to 1.5 at room temperature, and 0.4 to 0.9 at 100 K.", "cautions": ["Some of these results are doubtful; see the notes after them."], "at_300_k_w_per_m_k": 1.42, "along_x_y_and_z_at_300_k_w_per_m_k": [1.38, 1.35, 1.52], "by_temperature_w_per_m_k": {"100 K": 0.516, "150 K": 0.843, "200 K": 1.09, "250 K": 1.28, "300 K": 1.42, "400 K": 1.6, "500 K": 1.7, "600 K": 1.77}, "notes_on_the_results": {"cautions": ["In this cell, the Bragg reflections are near or over our limit for a glass, so there may be some crystalline order.", "In this cell, halving or doubling the Gaussian changes the value at 100 K by 20%."]}}, "dielectric_response": {"method": "Perturbation theory in r²SCAN+rVV10 by our DFT code, on a shifted 2×2×2 mesh, with the ions' part from the harmonic modes at Γ. One soft mode can dominate that part in a cell.", "known_error": "These weren't checked against measurements, and defect levels in a quenched cell's gap can inflate them. In 16 cells the electronic constant was a median 7% above that of a method in VASP, and the static one 11%.", "electronic_dielectric_constant": 4.91, "static_dielectric_constant": 10.6, "mean_born_charges_e": {"N": -2.61, "Si": 3.07}}, "run_times": ["r²SCAN+rVV10 relaxation, perturbation theory with a field and Allen–Feldman sums in our DFT code (100 atoms): 592 s on 16 vCPUs (AMD EPYC)."]}